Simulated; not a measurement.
{"formula": "YScMg4", "space_group": "Immm", "property": "orbital make-up of the electronic states", "method": {"name": "r²SCAN, with Löwdin's projections of the states", "program": "our DFT code", "known_error": "In our tests on 61 crystals, our DFT code and VASP agreed within 0.05 eV on a centre and 1 point on a share nine times in ten, but another choice of orbitals often changes a share by 10 to 60% of itself, and typically moves a centre by 0.1 eV, or by 0.3 for an early metal's d and 0.7 for a metal's p."}, "notes": ["Our DFT code projects the states on free atoms' orbitals, made orthogonal by Löwdin's method, and our own script averages over energy, so counts and shares are approximate.", "A shell's centre is the mean energy of the middle 80% of its filled states, over all its element's atoms, and its marks are the means around their 10% and 90% points. Its count includes its share of the bonds, so a formally empty shell has one too.", "Energies are from the Fermi level, and states are counted down to −17 eV. A shell may have gaps between its marks, so its centre is a mean and needn't be a level. Weight in a distant band can pull a mark far out, and the centre too.", "Densities of states are of both spins, and are converged to about 5%, except beside narrow peaks and in dips. Those at the Fermi level are averaged over about 0.1 eV, so beside a steep edge they take in its tail.", "The d shells of Y and Sc are wide enough to take in part of the neighbours' states, so their weight in the filled states and at the Fermi level can be too high."], "caution": "Some of these results are doubtful; see the notes after them.", "values": {"filled_shells": {"Y 4d": {"electrons_per_atom": 2.7, "centre_eV": -1.16, "lower_mark_eV": -3.0, "upper_mark_eV": -0.2}, "Sc 3d": {"electrons_per_atom": 2.0, "centre_eV": -0.89, "lower_mark_eV": -2.6, "upper_mark_eV": -0.1}}, "states_at_the_fermi_level_per_eV_per_atom": 0.78, "mean_states_per_eV_per_atom_in_ranges_from_the_fermi_level": {"−1.5 to 0 eV": 0.71, "−0.3 to 0 eV": 0.92, "0 to 0.3 eV": 0.63, "0 to 1.5 eV": 0.81}, "shares_at_the_fermi_level_percent": {"Y 4d": 30, "Sc 3d": 28, "the rest": 42}, "states_at_the_fermi_level_per_eV_per_atom_of_its_element": {"Y 4d": 1.4, "Sc 3d": 1.33}}, "structure": {"cell": {"a": 5.149, "b": 6.512, "c": 8.909}, "sites": [["Y", "2a", 0, 0, 0], ["Sc", "2d", 0.5, 0, 0.5], ["Mg", "8l", 0, 0.2482, 0.3335]], "relaxed_in": "r²SCAN", "starting_structure": "a calculated one from the Alexandria database"}, "ground_state": {"method": "r²SCAN", "program": "our DFT code", "energy_above_hull_meV_per_atom": 45, "magnetic_order": "antiferromagnetic"}, "notes_on_the_results": {"notes": ["Within 1.5 eV of the Fermi level the density of states, per eV and atom and averaged over about 0.1 eV, is highest (1.40) at +1.45 eV. Within 1.5 eV of the Fermi level it is lowest (0.45) at the lower end of that range.", "The rest of the states lies in shells that aren't named, such as most elements' outer s, or in no orbital, as between the atoms. At the Fermi level it is so large that the named shells are a poor description. Most metals' empty p shells aren't projected on, so their neighbours' counts and shares take in part of that weight.", "The remaining notes are on the crystal's structure and ground state.", "Only some starts reach its moments, and DFT often gives such a metal moments that the real one lacks, so this one's may not be real."]}, "run_times": {"this_property": ["Our DFT code, r²SCAN single point with density of states (12 atoms, 256 k-points, 1,372-point k-mesh for the density of states, spin-polarised): 2.8 min on 16 vCPUs (AMD EPYC)."]}}